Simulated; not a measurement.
{"subject": "Segregation of Sc in place of Al to the metastable form of the coincidence interface of Al3Sc(111) with N-terminated wurtzite AlN(000-1)", "series": ["Guests in place of Al at the metastable form of the coincidence interface of Al3Sc(111) with N-terminated wurtzite AlN(000-1), in which the guest changes", "Sc in place of Al at the interfaces of Al3Sc (L12), in which the other material or the faces that meet changes"], "method": "Plane-wave PAW r²SCAN, at a cutoff of 510 eV, with no spin–orbit coupling, zero-point energy or entropy. The periodic cell has 212 sites and one guest for every 1.16 nm² of the interface, 11.6 Å from its images. Its size is fixed, and its second interface, whose atoms are held, is 16.5 Å away across the Al3Sc. The learned potential PET-MAD proposed forms at the interface from 95 starts. r²SCAN relaxed 8 of those forms, mostly the likeliest to be lowest. The perfect crystal, in a cell of 108 sites, was searched likewise. A guest beside a vacancy wasn't tried, and a large one may lie lower there. Nor was it tried on the sites of the AlN or inside that, where it may lie lower. Relaxations ran to 0.015 eV/Å, looser than the program's default, on 4 k-points with a Gaussian smearing of 0.25 eV. Each energy is a single point on 20 k-points, at a smearing of 0.15 eV, with a search for lower electronic states, extrapolated to no smearing. In those the program solves a few k-points and interpolates to the rest, which isn't its default, and the search's trials take a coarser mesh. The other cells' meshes are about as dense. The other methods are such single points on r²SCAN's lowest structures, scaled to their own volume of Al3Sc: PBEsol (480 eV, lengths × 0.9961) and RPBE (480 eV, lengths × 1.0128). Neighbours are an element's atoms up to 1.25 times as far as its nearest. A Bader charge is left out where the program warned that the basins are ill-defined. A segregation energy is a form's energy less that of the guest's lowest form in the perfect crystal, so a negative one means that the interface binds it. Whether the guest would dissolve or precipitate isn't tested.", "known_errors": "In our tests on 6 cases at interfaces, twice the area moved the lowest segregation energy by 0.04 eV on average (8% of the mean size, and at most 0.11 eV), and the change in the work of separation by 0.07 eV on average (8% of the mean size, and at most 0.18 eV). Harder searches on other potentials found a form over 0.05 eV lower, in the bulk or at the interface, in none of 20 random cases, and on the faces in 4 of 20. None of those tests had a compound wire or SiO2. ", "lab_check": "Too few measurements could be compared to pass or fail our segregation energies at interfaces. Against the only one, a loosely measured enthalpy at Al's interface with Al₂O₃, r²SCAN bound the guest too weakly, by 57% of the measured size.", "clean_interface": {"method": "r²SCAN", "surface_cells_of_wire_and_partner": [4, 13], "angle_between_their_shortest_lattice_vectors_deg": 13.9, "wire_strain_percent": 0, "partner_principal_strains_percent": [3.2, 3.2], "wire_thickness_A": 16.5, "partner_thickness_A": 10.2, "wire_atoms_in_a_full_layer": 16, "wire_atoms_added_at_the_interface": 12, "wires_outer_layers": [{"atoms": 13, "spacing_from_the_partners_first_layer_A": 1.98}], "pairs_across_the_interface": {"Al-Al": {"shortest_A": 2.92}, "Al-N": {"shortest_A": 1.94, "within_2.3_A": {"pairs_per_nm2": 7.8, "mean_A": 1.95}}, "Sc-Al": {"shortest_A": 3.03, "within_3.49_A": {"pairs_per_nm2": 10.4, "mean_A": 3.23}}, "Sc-N": {"shortest_A": 2.09, "within_2.89_A": {"pairs_per_nm2": 3.5, "mean_A": 2.12}}}, "work_of_separation_J_m2": 3.6, "parted_face": "The faces keep the interface's own arrangement or number of atoms, so they aren't both perfect.", "work_of_adhesion_against_a_perfect_face_J_m2": 3.08, "work_of_parting_one_layer_within_the_wire_J_m2": 1.9, "found_by": "learned potentials' searches over translations and the number of the wire's formula units, with the lowest forms relaxed in r²SCAN. The orientation and termination were chosen, and the interface was kept sharp.", "antisites": "The clean interface already has Al on a site of the crystal's Sc (0.9 Å from the plane). Sites here are named by their atoms in the clean cell. So a guest or vacancy in such an atom's place is really on the other sublattice, and its binding includes that antisite's removal, while the other element in its place restores the crystal's order."}, "doubts": ["Some of these results are doubtful; see the notes after them."], "in_the_perfect_crystal": [{"form": "in place of Al", "r²SCAN": {"site_without_the_guest": {"neighbours": "4 Sc at a mean 2.89 Å and 8 Al at a mean 2.89 Å", "Voronoi_volume_A3": 17.1}, "guest_to_neighbours_A": {"Al": [2.9, 2.9, 2.9, 2.9, 2.91, 2.91, 2.91, 2.91], "Sc": [2.97, 2.97, 2.97, 2.97]}, "guest_Voronoi_volume_A3": 17.7, "largest_move_of_the_host_A": 0.08, "guest_Bader_charge_e": 1.22, "guest_Hirshfeld_moment_muB": 0.0}, "PBEsol": {"guest_Hirshfeld_moment_muB": 0.0}, "RPBE": {"guest_Hirshfeld_moment_muB": 0.0}}], "at_the_interface": [{"form": "in place of Al, 0.9 Å from the plane", "such_places_per_nm2": 0.86, "r²SCAN": {"site_without_the_guest": {"neighbours": "1 N at a mean 1.94 Å and 7 Al at a mean 2.93 Å", "Voronoi_volume_A3": 18.2}, "guest_to_neighbours_A": {"N": [2.09], "Al": [2.73, 2.9, 2.92, 3.03, 3.08, 3.08, 3.14, 3.28, 3.29]}, "guest_Voronoi_volume_A3": 19.2, "largest_move_of_the_host_A": 0.27, "guest_Hirshfeld_moment_muB": 0.0, "segregation_energy_eV": -2.02}, "PBEsol": {"guest_Hirshfeld_moment_muB": 0.0}, "RPBE": {"guest_Hirshfeld_moment_muB": 0.0}}, {"form": "in place of Al, 1.0 Å from the plane", "such_places_per_nm2": 0.86, "r²SCAN": {"site_without_the_guest": {"neighbours": "1 N at a mean 1.94 Å and 8 Al at a mean 3.02 Å", "Voronoi_volume_A3": 18.5}, "guest_off_that_site_A": 0.4, "guest_to_neighbours_A": {"N": [2.1], "Al": [2.74, 2.89, 2.99, 3.0, 3.0, 3.02, 3.24, 3.28, 3.36]}, "guest_Voronoi_volume_A3": 19.4, "largest_move_of_the_host_A": 0.16, "guest_Bader_charge_e": 1.36, "guest_Hirshfeld_moment_muB": 0.0, "segregation_energy_eV": -1.67}}, {"form": "in place of Al, 1.0 Å from the plane", "such_places_per_nm2": 0.86, "r²SCAN": {"site_without_the_guest": {"neighbours": "1 N at a mean 1.97 Å and 8 Al at a mean 3.01 Å", "Voronoi_volume_A3": 18.5}, "guest_to_neighbours_A": {"N": [2.11], "Al": [2.76, 2.89, 2.98, 3.02, 3.03, 3.05, 3.27, 3.33]}, "guest_Voronoi_volume_A3": 19.6, "largest_move_of_the_host_A": 0.16, "guest_Bader_charge_e": 1.32, "guest_Hirshfeld_moment_muB": 0.0, "segregation_energy_eV": -1.63}}, {"form": "in place of Al, 0.9 Å from the plane", "such_places_per_nm2": 0.86, "r²SCAN": {"site_without_the_guest": {"neighbours": "1 N at a mean 1.96 Å", "Voronoi_volume_A3": 17.3}, "guest_to_neighbours_A": {"N": [2.07], "Al": [2.83, 2.9, 3.01, 3.06, 3.06, 3.1, 3.11, 3.14, 3.18]}, "guest_Voronoi_volume_A3": 18.3, "largest_move_of_the_host_A": 0.16, "guest_Bader_charge_e": 1.34, "guest_Hirshfeld_moment_muB": 0.0, "segregation_energy_eV": -1.22}}, {"form": "in place of Al, 0.9 Å from the plane", "such_places_per_nm2": 0.86, "r²SCAN": {"site_without_the_guest": {"neighbours": "1 N at a mean 1.94 Å", "Voronoi_volume_A3": 17.4}, "guest_to_neighbours_A": {"N": [2.06], "Al": [2.83, 2.98, 3.02, 3.06, 3.1, 3.1, 3.12, 3.14, 3.15, 3.19, 3.44]}, "guest_Voronoi_volume_A3": 18.5, "largest_move_of_the_host_A": 0.19, "guest_Bader_charge_e": 1.41, "guest_Hirshfeld_moment_muB": 0.0, "segregation_energy_eV": -1.11}}, {"form": "in place of Al, 0.9 Å from the plane", "such_places_per_nm2": 0.86, "r²SCAN": {"site_without_the_guest": {"neighbours": "1 N at a mean 1.96 Å", "Voronoi_volume_A3": 17.4}, "guest_to_neighbours_A": {"N": [2.07]}, "guest_Voronoi_volume_A3": 18.4, "largest_move_of_the_host_A": 0.21, "guest_Bader_charge_e": 1.33, "guest_Hirshfeld_moment_muB": 0.0, "segregation_energy_eV": -1.04}}, {"form": "in place of Al, 0.9 Å from the plane (the tightest site)", "such_places_per_nm2": 0.86, "r²SCAN": {"site_without_the_guest": {"neighbours": "1 N at a mean 1.95 Å", "Voronoi_volume_A3": 17.2}, "guest_to_neighbours_A": {"N": [2.04]}, "guest_Voronoi_volume_A3": 18.3, "largest_move_of_the_host_A": 0.24, "guest_Bader_charge_e": 1.35, "guest_Hirshfeld_moment_muB": 0.0, "segregation_energy_eV": -0.79}}, {"form": "off its site, 3.6 Å from the plane, with one Al site (the roomiest) left empty 2.4 Å away", "such_places_per_nm2": 0.86, "r²SCAN": {"site_without_the_guest": {"neighbours": "6 Al at a mean 2.89 Å and 5 Sc at a mean 3.04 Å", "Voronoi_volume_A3": 18.9}, "guest_off_that_site_A": 2.42, "guest_to_neighbours_A": {"Al": [2.69, 2.78, 2.81, 2.83, 2.83, 2.87, 2.89, 2.95], "Sc": [2.73]}, "guest_Voronoi_volume_A3": 18.8, "largest_move_of_the_host_A": 0.75, "guest_Bader_charge_e": 1.11, "guest_Hirshfeld_moment_muB": 0.01, "segregation_energy_eV": -0.48}}], "lowest_form": {"segregation_energy_eV": {"r²SCAN": -2.02, "PBEsol": -1.84, "RPBE": -1.74}, "agreement": "The methods agree on the sign. In r²SCAN, PBEsol and RPBE the interface binds the guest. They span 0.28 eV, or 14% of the largest."}, "cohesion": {"method": "The cell is parted between its two materials by 13 Å of vacuum, with a dipole correction, and relaxed. The change in the work of separation is the guest's energy on the faces less that in its lowest form at the interface (Rice and Wang's measure), so a positive one strengthens it and a negative one embrittles it. This is ideal brittle parting, with no plasticity, and it matters only as far as the guest gathers there. r²SCAN relaxed 13 of the potential's forms on the faces. The two materials stay joined at the cell's second interface.", "lab_check": "This sort missed its lab check, of the sign of a guest's effect on adhesion. With the guest in the lowest form that counted on either face, r²SCAN (in some cases r²SCAN+rVV10) had the right sign in 12 of 13 cases where it lowers a measured adhesion, and in 6 of 11 where it raises one (3 of 11 before we found values on oxides' faces unsound, and stopped counting them). With the guest kept on the wire's face those were 9 of 13 and 9 of 11. Most of the measurements are loose, and a bare face can be far more reactive than a real one.", "doubts": ["Some of these results are doubtful; see the notes after them."], "with_the_guest_on_the_face_of_the_wire": {"form": "in place of Al, 0.2 Å beneath the outermost plane of the face of Al3Sc", "r²SCAN": {"site_without_the_guest": {"neighbours": "5 Al at a mean 2.75 Å and 1 Sc at a mean 2.95 Å"}, "guest_off_that_site_A": 0.43, "guest_to_neighbours_A": {"Al": [2.8, 2.87, 2.88, 2.93, 2.98, 3.19], "Sc": [3.25, 3.9, 3.93]}, "largest_move_of_the_host_A": 1.47, "guest_Bader_charge_e": 1.19, "guest_Hirshfeld_moment_muB": 0.34, "change_in_work_function_eV": -0.11, "segregation_energy_eV": -1.77}, "PBEsol": {"guest_Hirshfeld_moment_muB": 0.0}, "RPBE": {"guest_Hirshfeld_moment_muB": 0.21}}, "with_the_guest_on_the_face_of_the_other_material": {"form": "1.4 Å beyond the outermost plane of the face of AlN, with one Al site left empty on the other face", "r²SCAN": {"site_without_the_guest": {"neighbours": "5 Al at a mean 2.75 Å and 1 Sc at a mean 2.95 Å"}, "guest_to_neighbours_A": {"N": [2.04, 2.05, 2.06], "Al": [2.65, 2.66, 2.67]}, "largest_move_of_the_host_A": 0.32, "guest_Bader_charge_e": 1.81, "guest_Hirshfeld_moment_muB": 0.0, "change_in_work_function_eV": -1.19}, "PBEsol": {"guest_Hirshfeld_moment_muB": 0.0}, "RPBE": {"guest_Hirshfeld_moment_muB": 0.0}}, "notes_on_the_results": {"doubts": ["In r²SCAN, PBEsol and RPBE, on the faces, the cell without the guest is magnetic, and the guest can change its moments.", "The clean Al3Sc parts more easily within itself, so this isn't where the joint would break, and its own atoms may also gain by staying on the other face.", "So its faces are metastable, and the value of a guest that disturbs them is unsure by up to about 1.0 eV."]}}, "structure": {"about": "The lowest form at the interface, relaxed in r²SCAN, in Å, from the guest outwards. The interface is normal to z.", "cell": [[11.558, 0.0, 0.0], [-5.779, 10.01, 0.0], [0.389, -1.811, 26.69]], "atoms": "Sc 0.00 0.00 0.00; N -0.23 -0.07 2.07; Al -1.18 -0.33 -2.44; Al 1.80 -0.37 -2.25; Al 2.00 -2.12 0.13; Al 0.20 1.93 -2.32; Al 1.54 -0.60 2.60; Al 3.03 0.55 0.15; Al -0.70 1.74 2.51; Al -3.12 -1.02 0.06; Al -1.56 -1.37 2.56; Sc -2.51 2.19 -0.32; Sc 0.68 3.38 -0.03; Al -1.16 -3.26 0.15; N 2.86 0.69 2.11; Sc 0.50 -2.90 -2.22; N 0.65 3.04 2.05; N 1.97 -2.40 2.08; N -2.48 2.21 1.87; N -1.11 -3.18 2.09; N -3.35 -0.89 2.00; Al 2.42 2.48 2.59; Al -2.43 -2.83 -2.23; Sc 3.24 2.19 -2.23; Al 0.66 -3.69 2.57; Al -3.96 -0.09 -2.27; Al -3.77 0.93 2.52; N 1.52 -0.61 4.49; N -0.71 1.72 4.44; Al 0.41 -1.18 -4.65; N -1.58 -1.38 4.47; Al -1.06 1.32 -4.66; Al 3.38 -2.85 -2.25; Al -0.25 -0.08 4.99; Al 4.82 -1.71 0.14; Al -1.00 4.48 -2.28; Al 1.84 1.31 -4.62; Al 4.77 -0.23 -2.25; Al 4.63 0.15 2.61; Al 3.74 -2.91 2.61; Sc -2.50 -1.20 -4.68; Al -2.93 3.98 2.52; Al 2.02 4.74 -2.22; N 2.42 2.48 4.52; Al -2.45 -4.46 2.59; N 5.08 -1.64 2.08; Sc -5.63 1.11 0.02; Sc 3.33 -1.16 -4.60; Al 2.86 0.66 5.01; Sc 3.75 -4.48 0.02; N 0.66 -3.70 4.48; Al 0.62 3.00 4.99; N -3.78 0.92 4.44; Al 1.97 -2.41 5.02; Al -1.00 -3.66 -4.60; Sc 0.48 3.82 -4.61; Al -2.47 2.21 5.01; Al -1.12 -3.17 5.00; Al -3.35 -0.87 5.01; N -5.58 1.42 2.09; Al -5.22 2.27 -2.42; Al -3.87 1.37 -4.65; Al 1.91 -3.68 -4.61; Al -3.71 4.61 -2.29; Al -2.42 3.78 -4.60; N 4.64 0.15 4.50; N 3.75 -2.92 4.50; Al -4.97 4.36 0.05; N 4.18 -4.71 2.06; N -2.92 3.99 4.43; Al 4.78 1.36 -4.64; N -2.46 -4.47 4.52; N -4.72 4.52 1.99; Al 3.34 3.84 -4.60; N -0.25 -0.09 6.91; Sc 0.45 0.50 -7.03; Sc 6.24 -2.79 -2.16; Al -6.03 3.22 2.58; Al 5.09 -1.64 5.03; Al -1.00 -2.00 -7.01; Al -2.45 0.50 -7.02; N 2.84 0.64 6.91; Al 1.89 -2.00 -6.99; N 0.61 2.99 6.89; N 1.97 -2.42 6.92; Al 4.79 -3.69 -4.60; Al -5.57 1.42 4.98; Al 6.86 -2.14 2.56; Al 1.51 -0.64 7.48; N -1.11 -3.16 6.90; N -2.48 2.21 6.92; Al -0.70 1.70 7.46; Al -0.99 3.01 -7.00; N -3.36 -0.87 6.92; Al -1.57 -1.37 7.46; Al 3.33 0.50 -6.99; Al 6.21 -1.14 -4.60; Al 1.89 3.00 -6.99; Al 4.19 -4.73 5.00; Sc -5.33 3.88 -4.67; Al 2.34 2.40 7.39; N -6.03 3.24 4.51; Al -4.67 4.52 5.00; Al -3.91 -2.00 -7.01; Al 5.96 -5.18 2.59; Al 0.45 -4.49 -7.00; Al 0.66 -3.71 7.46; Al -3.80 0.92 7.46; N 6.87 -2.13 4.47; Al -6.75 4.70 -2.23; Al 7.64 -3.83 0.14; N 7.33 -3.93 2.06; Al -3.89 3.01 -7.01; Sc -2.45 -4.50 -6.97; Al 4.77 -2.00 -6.99; N 5.08 -1.64 6.93; Al -7.85 3.88 0.14; Al 4.63 0.15 7.45; Sc -5.34 0.50 -7.02; Al 3.75 -2.93 7.45; N -7.80 3.75 2.08; Al -2.49 -4.36 7.40; Sc 3.33 -4.50 -7.00; N -5.57 1.41 6.89; Al -2.88 4.00 7.49; Al -4.71 -2.12 7.49; N 5.97 -5.21 4.48; N 4.20 -4.73 6.91; Al -1.00 -0.32 -9.38; N -4.65 4.51 6.90; N -0.69 1.70 9.36; N 1.50 -0.66 9.42; Al 1.90 -0.32 -9.37; N -1.58 -1.40 9.36; Al 0.45 2.18 -9.37; Al 7.65 -3.67 -4.58; Al 7.30 -3.92 5.01; Sc 0.45 -2.81 -9.38; N 2.39 2.45 9.30; Sc -2.44 2.18 -9.38; Al -0.27 -0.09 9.95; Al -5.92 3.20 7.40; Al -7.80 3.75 5.05; Al -2.45 -2.83 -9.35; N 0.66 -3.75 9.36; N -3.81 0.92 9.36; Al -3.90 -0.32 -9.38; Sc 3.34 2.17 -9.37; Al -6.78 3.00 -7.00; Al 3.33 -2.82 -9.36; Al 6.22 -4.50 -6.98; Al 2.83 0.67 9.97; N 4.59 0.16 9.35; Al 0.64 3.02 9.95; Al 1.99 -2.48 9.96; N 3.75 -2.93 9.34; Al -2.47 2.18 9.96; Al -1.00 4.68 -9.36; Al -1.10 -3.20 9.96; Al 4.78 -0.33 -9.37; Al -3.34 -0.86 9.96; N -2.47 -4.43 9.31; Al 1.89 4.68 -9.35; N -2.87 4.00 9.42; N -4.72 -2.12 9.42; N 7.29 -3.91 6.91; Al 5.98 -5.21 7.45; Al -5.33 2.19 -9.37; N -7.80 3.75 7.05; Al -3.88 4.69 -9.37; Al 5.02 -1.63 9.96; Al 1.10 -5.53 9.98; Al -5.62 1.41 9.96; N -6.00 3.21 9.30; Sc 6.21 -2.83 -9.37; Al 4.24 -4.68 9.96; Al 0.44 -1.14 -11.77; Al -1.01 1.36 -11.75; Al 1.92 1.35 -11.75; Sc -2.47 -1.14 -11.71; Sc 3.34 -1.15 -11.71; N 6.00 -5.20 9.35; Al -1.00 -3.63 -11.71; Sc 0.46 3.83 -11.71; Al 1.88 -3.63 -11.75; Al -3.88 1.36 -11.75; Al -6.77 4.69 -9.35; Al -0.59 1.22 12.50; Al -2.44 3.85 -11.75; Al -7.80 3.74 9.24; Sc 0.87 -1.23 12.60; Al -2.05 -1.29 12.50; Al 3.36 3.85 -11.72; Al 4.80 1.36 -11.77; Al 2.34 1.23 12.60; Al 7.32 -3.93 9.97; Al -3.50 1.24 12.50; Al 0.84 3.67 12.57; Al -0.65 -3.76 12.57; Al 3.79 -1.29 12.53; Al 4.78 -3.66 -11.77; Al 2.27 -3.73 12.54; Sc -2.10 3.73 12.60; Al 6.21 -1.17 -11.75; Sc -5.30 3.88 -11.71; Sc -4.91 -1.32 12.60; Al -3.50 -3.83 12.60; Al -4.97 3.76 12.60; Al 5.14 -3.82 12.54; Al -6.33 1.25 12.57; Al 7.65 -3.66 -11.71; Sc -7.83 3.72 12.69"}, "notes_on_the_results": {"doubts": ["The clean interface is only metastable. "]}, "run_times": ["relaxations with the learned potential PET-MAD, which propose the guest's sites, 3 runs (108 to 212 atoms): 122 to 449 s each on 16 vCPUs (AMD EPYC, Intel Xeon).", "r²SCAN relaxation, 13 runs (108 to 212 atoms): 79 to 790 s each on 8 vCPUs (AMD EPYC, Intel Xeon).", "r²SCAN single point, with a search for lower electronic states, in the DFT code, 2 runs (108 atoms): 355 to 946 s each on 8 vCPUs (AMD EPYC).", "PBEsol stresses of the perfect crystal, for its lattice, in the DFT code (4 atoms): 5 s on 16 vCPUs (AMD EPYC).", "PBEsol single point, with a search for lower electronic states, in the DFT code, 2 runs (108 atoms): 137 to 152 s each on 8 vCPUs (AMD EPYC).", "RPBE stresses of the perfect crystal, for its lattice, in the DFT code (4 atoms): 5 s on 16 vCPUs (AMD EPYC).", "RPBE single point, with a search for lower electronic states, in the DFT code, 2 runs (108 atoms): 166 to 293 s each on 8 vCPUs (AMD EPYC).", "r²SCAN single point, with a search for lower electronic states, in the DFT code, 8 runs (212 atoms): 594 to 1,926 s each on 16 vCPUs (AMD EPYC, Intel Xeon).", "r²SCAN single point, with a search for lower electronic states, in the DFT code, in which at least one calculation stopped for want of memory (212 atoms): 830 s on 16 vCPUs (AMD EPYC).", "r²SCAN single point, with a search for lower electronic states, in the DFT code, 2 runs (212 atoms): 65 to 120 s each on one H200.", "PBEsol single point, with a search for lower electronic states, in the DFT code, 3 runs (212 atoms): 20 to 82 s each on one H200.", "RPBE single point, with a search for lower electronic states, in the DFT code, 3 runs (212 atoms): 22 to 90 s each on one H200.", "r²SCAN relaxation, 7 runs (212 atoms): 701 to 5,252 s each on 16 vCPUs (AMD EPYC, Intel Xeon, Intel Xeon 6975P-C).", "r²SCAN relaxation, 3 runs (212 atoms): 43 to 68 s each on one H200.", "r²SCAN relaxation, 10 runs (212 atoms): 38 to 77 s each on one H100.", "r²SCAN single point, with a search for lower electronic states, in the DFT code, 2 runs (212 atoms): 158 to 207 s each on one H100.", "PBEsol single point, with a search for lower electronic states, in the DFT code, 2 runs (212 atoms): 81 to 88 s each on one H100.", "RPBE single point, with a search for lower electronic states, in the DFT code (212 atoms): 90 s on one H100.", "RPBE single point, with a search for lower electronic states, in the DFT code (212 atoms): 1,245 s on 32 vCPUs (AMD EPYC)."]}